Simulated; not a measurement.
{"formula": "CdSiP2", "space_group": "I-42d", "property": "the elastic constants, and the bulk, shear and Young's moduli", "method": {"name": "small strains, starting from the crystal as relaxed in r²SCAN+D3", "program": "our DFT code", "run_in": "r²SCAN+D3", "as_run": ["Our DFT code strained the relaxed crystal, in r²SCAN+D3."], "in_general": "The cell is strained slightly along each independent direction, its atoms are relaxed, and the elastic constants are read from the stresses, in the ground state's own method and magnetic order. The moduli are Hill's means for a dense polycrystal at 0 K. They say how a perfect crystal gives at first, and nothing of when it yields or breaks. Our DFT code, VASP or ABINIT gives the forces and stresses, and our own scripts fit the constants to them. Outside our DFT code they also relax the atoms, and they correct VASP's stress for its cutoff."}, "notes": ["Our DFT code strained the relaxed crystal, in r²SCAN+D3."], "values": {"bulk_modulus_in_GPa": 86, "shear_modulus_in_GPa": 43, "Young's_modulus_in_GPa": 110}, "structure": {"cell": {"a": 5.668, "c": 10.424}, "sites": [["Cd", "4a", 0, 0, 0], ["Si", "4b", 0, 0, 0.5], ["P", "8d", 0.2957, 0.25, 0.125]], "relaxed_in": "r²SCAN+D3", "starting_structure": "a calculated one from the Open Quantum Materials Database"}, "notes_on_the_results": {"notes": ["Elastic constants in GPa (atoms relaxed under strains of about 1%, x along a and y in the plane of a and b): C₁₁ = 130, C₁₂ = 61.8, C₁₃ = 69.9, C₃₃ = 112, C₄₄ = 58.3, C₆₆ = 54.8.", "A polycrystal, by Hill's mean: bulk modulus 86.1 GPa, shear modulus 42.7 GPa, Young's modulus 110 GPa, Poisson's ratio 0.29."]}, "run_times": {"this_calculation": ["Our DFT code, r²SCAN+D3 relaxation in a fixed cell for the elastic constants, 2 runs (8 atoms, 5×5×5 k-mesh): 14 s (6 steps) and 15 s (5 steps) on 16 vCPUs (AMD EPYC).", "Our DFT code, r²SCAN+D3 relaxation in a fixed cell for the elastic constants, 3 runs (8 atoms, 5×5×5 k-mesh): from 12 s (2 steps) to 46 s (5 steps) on 4 vCPUs (Intel Xeon), summing to 1.7 min.", "Together these used 15 vCPU-minutes."]}}